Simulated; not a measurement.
{"formula": "TlBa2AcF8", "space_group": "I-4m2", "property": "Bader charges", "method": {"name": "r²SCAN, with Bader's analysis of the density", "program": "our DFT code", "known_error": "In our tests on over 100 crystals, our DFT code's and VASP's mean charges of an element differed by 0.01 e in the median, and by about 0.3 e at most, in perchlorates, where our DFT code's match a calculation with all the electrons."}, "notes": ["A Bader charge is not an oxidation state: in a salt it's usually smaller, and in an alloy it also counts how the atoms share the space.", "Our own script averages the atoms' charges, and gives any maximum of the density on a bond between two like atoms of a non-metal or metalloid to those atoms.", "The values leave out spin–orbit coupling.", "The remaining notes are on the crystal's structure and ground state.", "Without spin–orbit coupling, the gap in r²SCAN of a halide of Tl or Pb is typically about 10% too narrow.", "With spin–orbit coupling a gap in r²SCAN is usually too narrow, so it needn't be nearer the real one than the gap without."], "structure": {"cell": {"a": 6.158, "c": 12.453}, "sites": [["Tl", "2a", 0, 0, 0], ["Ba", "2b", 0, 0, 0.5], ["Ba", "2c", 0, 0.5, 0.25], ["Ac", "2d", 0, 0.5, 0.75], ["F", "16j", 0.2293, 0.2504, 0.6351]], "relaxed_in": "r²SCAN", "starting_structure": "a calculated one from the Alexandria database"}, "values": {"mean_charges_e": {"Tl": 0.87, "Ba": 1.73, "Ac": 2.48, "F": -0.85}, "mean_basin_volumes_Å3": {"Tl": 28.5, "Ba": 24.4, "Ac": 21.7, "F": 16.2}}, "ground_state": {"method": "r²SCAN", "program": "our DFT code", "energy_above_hull_meV_per_atom": 26, "magnetic_order": "none"}, "notes_on_the_results": {"notes": ["The basins leave out 3% of the cell, where the density is under 0.001 electrons per bohr³."]}, "run_times": {"this_property": ["Our DFT code, r²SCAN single point with Bader charges (12 atoms, 144 k-points): 46 s on 4 vCPUs (Intel Xeon)."]}}